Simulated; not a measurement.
{"formula": "Mn2Co3Zn", "space_group": "Cmmm", "property": "magnetic ground state among collinear orders", "method": {"name": "r²SCAN", "program": "dft", "known_error": "On metals of V to Ni other than oxides and halides in our tests, it told rightly whether a magnet has a net moment or is an antiferromagnet in 82 of 96, made strong magnets' net moments 14% too large on average, and gave moments to 13 of 22 that have no magnetic order. Its competing phases and elements may have used any of our builds. Put on one zero, their energies agreed within 0.13 meV per atom in nine of ten, but about one magnetic run in fifty ended in another state."}, "notes": ["The moments are spins alone, and a site's is that within a sphere whose radius is about 0.4 of its atom's shortest bond.", "A label such as Co1 counts that element's sites, in the structure's order.", "Moments that are too large can reverse the polarisation's sign, as they do in iron.", "r²SCAN puts the magnetic metals Cr, Fe and Co too low in energy beside many of their compounds, so one that has been made can seem unstable, most of all where that element is among its competing phases.", "In our tests r²SCAN made most magnetic metals' net moments too large, a few by over half. A weak moment can be several times too large, and even a large one may not be real.", "r²SCAN's large moments on Mn made several metals' volumes over 5% too large in our tests."], "caution": "Some of these results are doubtful; see the notes after them.", "structure": {"cell": {"a": 4.029, "b": 11.984, "c": 2.954}, "sites": [["Mn", "4i", 0, 0.3308, 0], ["Co", "2c", 0.5, 0, 0.5], ["Co", "4j", 0, 0.1639, 0.5], ["Zn", "2a", 0, 0, 0]], "relaxed_in": "r²SCAN", "starting_structure": "a calculated one from the Alexandria database"}, "values": {"magnetic_order": "ferromagnetic", "kind_of_order_is_decided_in_this_method": true, "net_moment_μB_per_formula_unit": 10.89, "magnetisation_T": 1.78, "site_moments_μB": {"Mn": 3.25, "Co1": 1.74, "Co2": 1.56, "Zn": -0.07}, "spin_polarisation_at_fermi_level_percent": -26, "list_of_orders": [{"order": "parallel spins", "energy_meV_per_magnetic_atom": 0}, {"order": "spins opposed in none of the Co2–Mn pairs at 2.49 Å, half of the Co1–Mn pairs at 2.51 Å and none of the Mn–Mn pairs at 2.80 Å", "energy_meV_per_magnetic_atom": 37}, {"order": "spins opposed in none of the Co2–Mn pairs at 2.49 Å, all of the Co1–Mn pairs at 2.51 Å and none of the Mn–Mn pairs at 2.80 Å", "energy_meV_per_magnetic_atom": 44}]}, "ground_state": {"method": "r²SCAN", "program": "dft", "energy_above_hull_meV_per_atom": 100}, "notes_on_the_results": {"notes": ["By their coarse meshes of k-points, the list's energies can be several meV off.", "The polarisation is averaged over about 0.1 eV, and is negative since it favours the minority spin.", "This is the lowest state found from 27 collinear starts. The list's distances and energies, per Mn or Co atom, are from rougher runs with fewer k-points, on the structure relaxed from parallel spins. With the two compared states relaxed and with the full k-points, the best other state lies 36 meV per Mn or Co atom higher. The list leaves out further states, from +53 up."]}}